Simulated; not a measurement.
{"formula": "BaSr2F6", "space_group": "I4/mmm", "property": "point defect", "of": {"defect": "K on Ba's site"}, "method": {"name": "r²SCAN supercell at one k-point, searched from several starting structures in PBEsol, corrected for its size, and set against HSE06's band edges", "program": "VASP 6.6.1, with our DFT code for the band edges and the permittivity, and pydefect 0.10.1 for the correction", "known_error": "Twenty-four acceptors' levels were 0.26 eV from measured ones on average, and mostly too deep; formation energies were 0.5 eV off for Schottky and Frenkel pairs, nearly all in halides, and a like calculation of neutral oxygen vacancies was 0.8 eV off."}, "notes": ["Charges from +1 to −1 were calculated, in a supercell of 81 atoms whose images lie 12.5 Å apart. There, at one mean-value k-point, away from Γ, VASP relaxed eight defect structures with PBEsol, and then, with r²SCAN, the best at each charge that the defect held. A relaxation stops, often at its first step in the second functional, once it is predicted to gain under 4 meV more in the first or 8 meV in the second, and that gain is counted. One that runs out of steps may have up to 50 meV left. The size correction (after Kumagai and Oba) uses a static permittivity of 7.1.", "Only the nearest neighbours are listed, so longer bonds may be left out.", "The remaining notes are on the crystal's structure and ground state.", "The gap of a halide in r²SCAN is typically 25 to 35% too narrow, by our tests."], "caution": "Some of these results are doubtful; see the notes after them.", "values": {"stable_charges": null, "transition_levels": null, "formation_energy_with_fermi_level_at_valence_band_top_eV": null, "formation_energy_with_fermi_level_in_mid_gap_eV": null}, "structure": {"cell": {"a": 4.177, "c": 17.895}, "sites": [["Ba", "2a", 0, 0, 0], ["Sr", "4e", 0, 0, 0.3295], ["F", "4d", 0, 0.5, 0.25], ["F", "8g", 0, 0.5, 0.0904]], "relaxed_in": "r²SCAN", "starting_structure": "a calculated one from the Alexandria database"}, "ground_state": {"method": "r²SCAN", "program": "our DFT code", "energy_above_hull_meV_per_atom": 14, "magnetic_order": "none"}, "notes_on_the_results": {"notes": ["The band edges are HSE06's, by our DFT code, 8.7 eV apart. Aligned by the mean electrostatic potential, HSE06's valence-band top lies 1.03 eV below r²SCAN's, and its conduction-band bottom 0.41 eV above r²SCAN's, whose gap is 7.23 eV with the supercell's settings. Unless it is said below, a deep level stays put while those edges move, so its depth changes by that edge's shift.", "The defect's levels aren't settled, since at a charge of +1 a run didn't finish or didn't settle.", "The study goes on without counting those runs of the defect, so none of the numbers below is settled. As the Fermi level rises through the gap, the defect's charge goes from 0 to −1. (0/−1) lies 2.54 eV above the valence-band top and 6.13 eV below the conduction-band bottom: its hole traps itself on a pair of F that were 3.01 Å apart. That comes from the closed shell's own orbital, counted from the band edge, which avoids the self-interaction that spreads such a carrier. This level moves with that edge, so HSE06's shift is no part of its depth. A missing state could only deepen the acceptor level.", "At a charge of −1, it has 8 F at 2.71 Å, where Ba had 8 F at 2.64 Å. At a charge of 0 the defect has the trapped hole. It is shared by two F, which close from 3.01 to 2.02 Å and hold 49% of its orbital each.", "Formation energy, not settled: −1.52 eV with the Fermi level in mid-gap (0.27 eV at the valence-band top and −5.86 eV at the conduction-band bottom), under the conditions of growth that favour the defect most, with chemical potentials, counted from the elements at 0 K, of −4.77 eV for K and −10.37 eV for Ba, in equilibrium with F₂ gas at 1000 K and 1 bar, solid BaF₂ from the Materials Project and solid KF from the Materials Project. Where the energy is below zero, the defect would form until it had moved the Fermi level. These energies put the crystal 14 meV per atom above its competing phases of other formulas, which is within the functional's error, so it is taken as level with them, which narrows the chemical potentials' range or fixes them.", "At a charge of 0 the defect can capture an electron from the conduction-band bottom, which frees 6.13 eV. Its luminescence isn't settled, since its levels aren't, so these numbers are only for information. The atoms then move, by 5.0 amu^½ Å in mass-weighted distance, and give 2.84 eV to phonons, so the emission peaks at 3.29 eV. Of that relaxation, 0.54 eV is the correction for the cell's size, mostly for the ions' polarisation beyond it. The motion and its forces are only those within the cell. By the forces that set off that motion, the phonons' mean energy is 47 meV, and so the Huang–Rhys factor is 61. That makes the band 0.86 eV wide at half its height in the cold, and 1.01 eV at 300 K. The two states' parabolas cross 0.95 eV up, which is the classical barrier to capture without light. Any error in HSE06's gap passes into these energies.", "At a charge of +1 at least one starting structure didn't settle, or rearranged the whole cell, and is left out."]}, "run_times": {"this_property": ["Our DFT code, r²SCAN single point (9 atoms, 64 k-points): 6 s on 4 vCPUs (AMD EPYC).", "Our DFT code, HSE06 single point with band energies (9 atoms, 75 k-points, bands at 4 k-points): 39 s on 16 vCPUs (AMD EPYC).", "Our DFT code, r²SCAN single point with band energies (9 atoms, 147 k-points, bands at 4 k-points): 7 s on 4 vCPUs (AMD EPYC).", "Our DFT code, r²SCAN DFPT Γ-point phonons, permittivity and Born charges with their ground state (9 atoms, 64 k-points, further k-points of its own for the field's response): 15 s on 16 vCPUs (AMD EPYC).", "pydefect, finite-size charge corrections, 12 runs: 2 to 3 s each on 4 vCPUs, summing to 28 s.", "Its runs, timed or not, include those on the perfect crystal, and any on an element, but not those behind its hull of competing phases."]}}